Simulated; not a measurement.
{"formula": "K2NpPuBr8", "space_group": "P-1", "property": "band gap", "method": {"name": "HSE06, without phonons or spin–orbit coupling", "program": "dft", "known_error": "We have no test on such magnets, and in our tests on four magnetic dioxides of actinides HSE06 missed the measured gap by 0.3 eV on average."}, "notes": ["Spin–orbit coupling, which is left out, splits a partly filled f shell, and may change this gap markedly.", "Coordinates of k are in the reciprocal axes of the conventional cell.", "The remaining notes are on the crystal's structure and ground state.", "A partly filled 5f shell has several states in r²SCAN, and a calculation can end in one that is up to 0.1 eV per atom above the lowest, with another gap and another ranking of the magnetic orders.", "The ground state's moments on neptunium and plutonium are the spins alone, without the orbital moments that spin–orbit coupling brings. The real moments on neptunium and plutonium, and their order, may be quite different, or they may vanish.", "r²SCAN puts the filled 5f levels of neptunium and plutonium too high and the empty ones too low, so the real gap may be much wider than r²SCAN's, as it was by 1.5 to 2 eV in our tests of three dioxides.", "r²SCAN+rVV10 can choose the wrong magnetic order, or give one to a crystal that really has none."], "caution": "The crystal's structure or ground state is in some doubt; see the notes after the results.", "values": {"band_gap_eV": 2.68, "gap_type": "direct", "valence_top_at": "Γ", "conduction_bottom_at": "Γ", "least_direct_gap_eV": 2.68, "band_gap_with_spin_orbit_eV": null}, "structure": {"cell": {"a": 6.672, "b": 7.507, "c": 8.921, "alpha": 88.76, "beta": 92.53, "gamma": 91}, "sites": [["K", "2i", 0.5229, 0.5019, 0.252], ["Np", "1a", 0, 0, 0], ["Pu", "1b", 0, 0, 0.5], ["Br", "2i", 0.2336, 0.8554, 0.2607], ["Br", "2i", 0.2515, 0.8833, 0.7589], ["Br", "2i", 0.2262, 0.3229, 1.0065], ["Br", "2i", 0.2217, 0.3201, 0.4809]], "relaxed_in": "r²SCAN+rVV10", "starting_structure": "a calculated one from the Alexandria database"}, "ground_state": {"method": "r²SCAN+rVV10", "program": "dft", "energy_above_hull_meV_per_atom": 94, "band_gap_eV": 0.76, "band_gap_with_spin_orbit_eV": 0.69, "magnetic_order": "ferromagnetic", "kind_of_order_is_decided_in_this_method": false}, "notes_on_the_results": {"notes": ["Both edges belong to the majority spin.", "The conduction bands are as low at the zone-boundary point k = (0.5, 0, 0), to within 0.01 eV.", "HSE06 with spin–orbit coupling isn't set up here for magnets. The change that the coupling makes in r²SCAN+rVV10 would leave a gap of 2.61 eV, but what it does to this partly filled shell there needn't hold in HSE06.", "The remaining notes are on the crystal's structure and ground state.", "The magnetic order is undecided, since the lowest states are too close to rank with confidence."]}, "run_times": {"this_property": ["HSE06 single point with band energies, 2 runs (12 atoms, 18 k-points, bands at 7 k-points, spin-polarised): 18 min each on 16 vCPUs (Intel Xeon).", "PBEsol+U single point, 2 runs (12 atoms, 8 k-points, spin-polarised): 15 s to 3.8 min each on 4 vCPUs (Intel Xeon).", "PBEsol+U search for the lowest filling of the orbitals (12 atoms, 8 k-points, spin-polarised, light settings): 2.9 min on 4 vCPUs (Intel Xeon).", "Together these used 9.9 vCPU-hours."]}}